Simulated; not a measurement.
{"formula": "Ba(O2)3", "space_group": "C2/c", "property": "effective masses", "method": {"name": "r²SCAN without spin–orbit coupling or phonons, as the bare bands' conductivity masses, averaged over each edge's carriers at 300 K", "program": "The DFT code and BoltzTraP2 26.3.1", "known_error": "We have no test on magnets or on bands as narrow as its electrons', whose masses depend strongly on the functional, and whose real carriers often hop as small polarons."}, "notes": ["A carrier's mass is the harmonic mean over directions.", "The distance to the next band is the least at one k-point, among the states within 0.1 eV of the edge.", "A density-of-states mass is that of one band with both spins which would hold as many carriers.", "The moments are held in their order, which a real crystal may have lost at 300 K. Another order, even of nearly the same energy, can halve or double a heavy mass.", "Coordinates of k are in the reciprocal axes of the conventional cell.", "The remaining notes are on the crystal's structure and ground state.", "Where the moments lie on non-metals, the gap in r²SCAN can be far narrower than a hybrid functional's.", "r²SCAN can choose the wrong magnetic order, or give one to a crystal that really has none."], "caution": "Some of these results are doubtful; see the notes after them.", "structure": {"cell": {"a": 9.587, "b": 5.94, "c": 8.001, "beta": 91.49}, "sites": [["Ba", "4e", 0, 0.2202, 0.25], ["O", "8f", 0.0429, 0.4344, 0.9582], ["O", "8f", 0.1601, 0.0601, 0.533], ["O", "8f", 0.2083, 0.1531, 0.6643]], "relaxed_in": "r²SCAN", "starting_structure": "a calculated one from the Materials Project"}, "values": {"electron_mass_mₑ": 5.9, "electron_masses_by_direction_mₑ": {"at 14° from a": 3.4, "along b": 8.2, "at 14° from the normal to the ab plane": 10}, "electron_density_of_states_mass_mₑ": 6.7, "effective_density_of_conduction_states_at_300_K_per_cm3": 4.4e+20, "conduction_bottom_at": "Γ", "distance_to_the_next_conduction_band_of_its_spin_eV": 0.0, "distance_to_the_conduction_bottom_of_the_other_spin_eV": 4.21, "hole_mass_mₑ": 2.4, "hole_masses_by_direction_mₑ": {"at 28° from c": 1.9, "along b": 2.2, "at 28° from the normal to the bc plane": 3.4}, "hole_density_of_states_mass_mₑ": 1.3, "effective_density_of_valence_states_at_300_K_per_cm3": 3.8e+19, "valence_top_at": "zone-boundary point k = (1, 0, 0)", "distance_to_the_next_valence_band_of_its_spin_eV": 0.27, "distance_to_the_valence_top_of_the_other_spin_eV": 0.74}, "ground_state": {"method": "r²SCAN", "program": "dft", "energy_above_hull_meV_per_atom": 76, "magnetic_order": "ferromagnetic"}, "notes_on_the_results": {"notes": ["The gap of these bands, 0.48 eV, is well under HSE06's, 1.24, so their edges may be other states than the real ones, or have other shapes.", "The remaining notes are on the crystal's structure and ground state.", "Another structure of this formula, one from the Materials Project in space group Pbca, lies 5 meV per atom below the crystal."]}, "run_times": {"this_property": ["r²SCAN single point with band energies, 5 runs (14 atoms, 180 k-points, spin-polarised): from 23 s (bands at 320 k-points) to 36 s (bands at 72 k-points) on 16 vCPUs, summing to 2.2 min.", "BoltzTraP2, band interpolation and Boltzmann transport (14 atoms, 9 bands, 514 irreducible k-points): 7 s on 4 vCPUs (AMD EPYC).", "Together these used 36 vCPU-minutes."]}}